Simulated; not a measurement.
{"subject": "A step of wet etching: the Si–H bond of Si(OH)₃–H, attacked in water by HF with H₃O⁺, with 3 further water molecules", "context": "The molecule can be a dissolved product of etching. The etchant is met in acidified HF. Clusters and etchants are crossed systematically, so this needn't be a workable etch, and one step's rate isn't a film's etch rate.", "cluster_smiles": "O[Si:1](O)(O)[H:2]", "etchant_smiles": "[FH:3].[OH3+]", "numbered_atoms": "1 is the centre, 2 leaves it, and 3 or an atom like it attacks. Protons on N, O, S and halogens are free to move, so the names are of the starting forms.", "total_charge": 1, "method": {"search": "A learned potential (OrbMol-v2), with a correction for the solvent that we fitted to DFT, searched at random for the complexes, intermediates and saddles, with protons passing directly or by way of the other molecules. It kept only paths on which the named etchant breaks the named bond, though a water may bind the centre too, and which leave the cluster's other bonds whole. So an attack by another of the molecules, on another bond or on a capping group may be faster. Most of that search ran on a quicker network that we taught to copy the potential, which then refined the lowest. All structures are closed shells, so no path by way of radicals, or of the solid's own electrons and holes, was searched.", "structures_and_vibrations": "B3LYP-D4 in PySCF, in a C-PCM continuum of water with SMD's radii (but at least 2 Å for metals), then converged the lowest candidates, followed each saddle downhill to both its ends by relaxations in short steps, and gave the vibrations, by differences of its forces. Its basis is def2-SVP on H to F, and def2-TZVP on heavier atoms without the main groups' f functions, with diffuse functions on N, chalcogens and halogens. Every structure, vibration and energy here is from DFT or beyond. ", "energies": "Final energies are single points by PySCF, in the def2-TZVPD basis with density fitting, in SMD's continuum of water at 25 °C, with SMD18's radii for Br and I and at least 2 Å for each metal. Elements past Kr have def2's scalar-relativistic core potentials, and there is no other relativity, no spin–orbit coupling and no counterpoise correction. The second continuum is C-PCM, with 1.2 times the van der Waals radii (1.32 Å for H, and at least 2.4 Å for metals) and no surface tensions. The values in a vacuum are on the same structures. There most ions with two or more negative charges don't bind their last electrons, which only the basis holds in. CCSD(T) is a composite estimate of its basis limit in a vacuum, with ωB97M-V's solvation energy added: Hartree–Fock in quadruple zeta, MP2's correlation extrapolated from triple and quadruple zeta (both by PySCF), and Psi4's DLPNO-CCSD(T) less its local MP2 in triple zeta, with its normal cut-offs, but for a tight one on pairs and looser ones on triples. The bases are jun-cc-pV(n+d)Z for H, B to F and Al to Cl, cc-pwCVnZ for the d block, and aug-cc-pwCVnZ less its highest diffuse shell for the heavier p block, with core potentials from Cu on. The d block's outer cores and the heavier p block's d shells are correlated, and other cores are frozen. On 14 small reactions of ours, the local approximation was 0.014 eV (0.6% of their mean size) from canonical CCSD(T) on average, and at most 0.04 eV (3%), and bound every complex a little too weakly.", "charges_and_bond_orders": "Charges, Wiberg's bond orders (both in intrinsic atomic orbitals) and frontier levels are ωB97M-V's in SMD. Atoms are numbered by their lines in that point's own structure, and angles are in degrees.", "free_energies": "A free energy adds to each method's energy the zero-point and thermal terms of a rigid rotor and harmonic oscillator, with Grimme's free-rotor entropy for soft modes, at 1 mol/L. Each state is the lowest arrangement that was found for it, with no symmetry number or entropy of conformers, so values are for one bond. Changes of conformer and of hydrogen bonds, the moves of protons away from an intermediate's centre or within the reactants' and products' complexes, and a metal's uptake of water are all taken to be fast.", "barriers_and_rates": "The barrier is the largest rise in free energy along the path, from the separate reactants, their complex, or any intermediate that is reached before that rise's top. B3LYP-D4, with estimated thermal terms, judges which minima off the path are so reached. But where such a minimum seemed deep enough to raise the barrier, and its way in lay within about 30 kJ/mol of that top, ωB97M-V at 25 °C settles it for all methods. Every method's barrier is along the path that is lowest by ωB97M-V, which needn't be its own lowest. Rates are Eyring's, with no tunnelling or recrossing. The continuum is that of pure water at 25 °C at every temperature, which is a rough stand-in for a hot or concentrated bath, and its own entropy is counted in the energy. Bringing molecules together costs a gas's entropy here, so a barrier from the separate reactants probably grows too fast with temperature, by roughly 15 kJ/mol in 100 K, and these rates give no reliable activation energy."}, "known_errors": "These calculations missed their check against measurements, in every method. On 31 measured rates of molecules in water, ωB97M-V's barriers are 13 kJ/mol (17%) off on average, which is over a hundredfold in rate. It orders 49 of 53 clearly different pairs of molecules' rates rightly, but its differences are about as far off as the measured ones are large. Against 19 etch rates of Si, Ge and their compounds, each taken as one site's barrier, it's 27 kJ/mol (30%) off, and orders only 16 of 21 clear pairs rightly, so it doesn't predict selectivities. Its 22 activation energies are 30 kJ/mol (51%) too low on average. No molecule tested an oxidation, fluoride's attack on Si, or any bond of Si or Ge but Si–O, and nothing tested HfO₂, ZrO₂, a low-k film or any III–V compound but AlN. For Si–Si and Si–H bonds, ωB97M-V's barriers are 4 kJ/mol (5%) off on average against five etch rates of silicon, in baths with no oxidant. In our own tests, three new searches in place of the one, with an earlier and less thorough way of following them up, moved 102 barriers by 4 kJ/mol (6%) on average, 13 of them by over 10, and by at most 26. Converging and vibrating the structures again in a triple-zeta basis on every atom moved 21 smaller cases' barriers by 1.2 kJ/mol (1.4%) on average, and by at most 4. The forces leave out the grid's response. Adding it, on a finer grid, moved 34 structures' free energies by 0.3 kJ/mol on average (0.4% of a typical barrier), and by at most 3.", "separate_reactants": {"about": "The zero of every level is the cluster alone at 1 mol/L, and the etchant together with its waters at 1 mol/L, each in the continuum. That leaves out the coming together of HF and H₃O⁺ from a dilute bath, whose free energy is +21 kJ/mol by ωB97M-V at 1 mol/L, from three waters round each.", "cluster": {"centre": "Si2", "centre's_charge": 1.71, "centre's_neighbours": [{"atoms": "Si2–H6", "group": "H, which leaves", "length_ang": 1.467, "bond_order": 0.85, "charge": -0.22}, {"atoms": "Si2–O1", "group": "OH", "length_ang": 1.639, "bond_order": 0.76, "charge": -0.92, "hydrogen_bonds_accepted": 0, "angle_from_the_leaving_atom": 106}, {"atoms": "Si2–O3", "group": "OH", "length_ang": 1.643, "bond_order": 0.76, "charge": -0.92, "hydrogen_bonds_accepted": 0, "angle_from_the_leaving_atom": 105}, {"atoms": "Si2–O4", "group": "OH", "length_ang": 1.646, "bond_order": 0.74, "charge": -0.92, "hydrogen_bonds_accepted": 0, "angle_from_the_leaving_atom": 114}], "highest_filled_eV": -11.606, "lowest_empty_eV": 0.813}, "etchant_with_its_waters": {"molecules": "HF + H₃O⁺ + 3 H₂O", "highest_filled_eV": -12.274, "imaginary_modes_counted_as_real_per_cm": ["30i"]}}, "mechanism": "associative: the centre takes a new group, and the bond breaks afterwards", "lowest_path_found": [{"point": "the reactants' complex", "molecules": "SiH₄O₃ + F⁻ + 2 H₃O⁺ + 2 H₂O", "free_energy_at_25_C_kJ_per_mol": {"ωB97M-V": 25.3, "PBE0-D3(BJ)": 20.7, "r²SCAN-D4": 20.2, "LC-ωPBE-D3(BJ)": 27.1, "CCSD(T)": 26.8, "ωB97M-V in C-PCM": 27.9}, "energy_without_thermal_terms_by_ωB97M-V_kJ_per_mol": -43.0, "centre": "Si2", "centre's_charge": 1.7, "centre's_neighbours": [{"atoms": "Si2–H5", "group": "H, which leaves", "length_ang": 1.468, "bond_order": 0.85, "charge": -0.2}, {"atoms": "Si2–O1", "group": "OH", "length_ang": 1.66, "bond_order": 0.69, "charge": -0.88, "hydrogen_bonds_accepted": 1, "angle_from_the_leaving_atom": 110}, {"atoms": "Si2–O3", "group": "OH", "length_ang": 1.624, "bond_order": 0.81, "charge": -0.92, "hydrogen_bonds_accepted": 0, "angle_from_the_leaving_atom": 107}, {"atoms": "Si2–O4", "group": "OH", "length_ang": 1.648, "bond_order": 0.72, "charge": -0.89, "hydrogen_bonds_accepted": 1, "angle_from_the_leaving_atom": 113}]}, {"point": "saddle 1", "what": "Between the two ends of its descents, Si2–F6 forms and H21 moves from F6 to O9.", "unstable_mode_per_cm": "245i", "that_mode_mostly_changes": ["F6–H21", "O9–H21", "Si2–F6"], "free_energy_at_25_C_kJ_per_mol": {"ωB97M-V": 61.6, "PBE0-D3(BJ)": 65.0, "r²SCAN-D4": 59.9, "LC-ωPBE-D3(BJ)": 69.3, "CCSD(T)": 67.5, "ωB97M-V in C-PCM": 70.8}, "energy_without_thermal_terms_by_ωB97M-V_kJ_per_mol": -11.7, "centre": "Si2", "centre's_charge": 1.67, "centre's_neighbours": [{"atoms": "Si2–H5", "group": "H, which leaves", "length_ang": 1.46, "bond_order": 0.84, "charge": -0.21}, {"atoms": "Si2–O1", "group": "OH", "length_ang": 1.68, "bond_order": 0.71, "charge": -0.93, "hydrogen_bonds_accepted": 0, "angle_from_the_leaving_atom": 98}, {"atoms": "Si2–O3", "group": "OH", "length_ang": 1.683, "bond_order": 0.67, "charge": -0.85, "hydrogen_bonds_accepted": 1, "angle_from_the_leaving_atom": 119}, {"atoms": "Si2–O4", "group": "OH", "length_ang": 1.67, "bond_order": 0.7, "charge": -0.88, "hydrogen_bonds_accepted": 1, "angle_from_the_leaving_atom": 120}, {"atoms": "Si2–F6", "group": "F", "length_ang": 2.181, "bond_order": 0.21, "charge": -0.59, "hydrogen_bonds_accepted": 1, "angle_from_the_leaving_atom": 76}], "other_changing_bonds": [{"atoms": "F6–H21", "length_ang": 1.174, "bond_order": 0.38}, {"atoms": "O9–H21", "length_ang": 1.177, "bond_order": 0.45}]}, {"point": "intermediate 1", "what": "an adduct", "molecules": "SiH₄O₃F⁻ + 2 H₃O⁺ + 2 H₂O", "free_energy_at_25_C_kJ_per_mol": {"ωB97M-V": 47.7, "PBE0-D3(BJ)": 46.4, "r²SCAN-D4": 41.1, "LC-ωPBE-D3(BJ)": 49.8, "CCSD(T)": 52.2, "ωB97M-V in C-PCM": 53.8}, "energy_without_thermal_terms_by_ωB97M-V_kJ_per_mol": -28.2, "centre": "Si2", "centre's_charge": 1.69, "centre's_neighbours": [{"atoms": "Si2–H5", "group": "H, which leaves", "length_ang": 1.482, "bond_order": 0.82, "charge": -0.25}, {"atoms": "Si2–O1", "group": "OH", "length_ang": 1.701, "bond_order": 0.65, "charge": -0.85, "hydrogen_bonds_accepted": 1, "angle_from_the_leaving_atom": 124}, {"atoms": "Si2–O3", "group": "OH", "length_ang": 1.75, "bond_order": 0.56, "charge": -0.9, "hydrogen_bonds_accepted": 1, "angle_from_the_leaving_atom": 93}, {"atoms": "Si2–O4", "group": "OH", "length_ang": 1.72, "bond_order": 0.61, "charge": -0.82, "hydrogen_bonds_accepted": 1, "angle_from_the_leaving_atom": 120}, {"atoms": "Si2–F6", "group": "F", "length_ang": 1.743, "bond_order": 0.47, "charge": -0.67, "hydrogen_bonds_accepted": 0, "angle_from_the_leaving_atom": 89}]}, {"point": "saddle 2", "what": "Between the two ends of its descents, Si2–H5 breaks and H17 moves from O7 to H5.", "unstable_mode_per_cm": "622i", "that_mode_mostly_changes": ["O7–H17", "H5–H17"], "free_energy_at_25_C_kJ_per_mol": {"ωB97M-V": 72.9, "PBE0-D3(BJ)": 69.8, "r²SCAN-D4": 57.9, "LC-ωPBE-D3(BJ)": 77.5, "CCSD(T)": 77.3, "ωB97M-V in C-PCM": 75.4}, "energy_without_thermal_terms_by_ωB97M-V_kJ_per_mol": 5.4, "centre": "Si2", "centre's_charge": 1.86, "centre's_neighbours": [{"atoms": "Si2–H5", "group": "H, which leaves", "length_ang": 1.668, "bond_order": 0.35, "charge": -0.24}, {"atoms": "Si2–O1", "group": "OH", "length_ang": 1.671, "bond_order": 0.69, "charge": -0.89, "hydrogen_bonds_accepted": 1, "angle_from_the_leaving_atom": 81}, {"atoms": "Si2–O3", "group": "OH", "length_ang": 1.683, "bond_order": 0.66, "charge": -0.87, "hydrogen_bonds_accepted": 1, "angle_from_the_leaving_atom": 86}, {"atoms": "Si2–O4", "group": "OH", "length_ang": 1.655, "bond_order": 0.74, "charge": -0.91, "hydrogen_bonds_accepted": 0, "angle_from_the_leaving_atom": 86}, {"atoms": "Si2–F6", "group": "F", "length_ang": 1.676, "bond_order": 0.55, "charge": -0.63, "hydrogen_bonds_accepted": 0, "angle_from_the_leaving_atom": 177}], "other_changing_bonds": [{"atoms": "H5–H17", "length_ang": 0.949, "bond_order": 0.43}, {"atoms": "O7–H17", "length_ang": 1.29, "bond_order": 0.36}]}, {"point": "the products' complex", "molecules": "SiH₃O₃F + H₃O⁺ + H₂ + 3 H₂O", "free_energy_at_25_C_kJ_per_mol": {"ωB97M-V": -87.6, "PBE0-D3(BJ)": -77.8, "r²SCAN-D4": -89.4, "LC-ωPBE-D3(BJ)": -77.9, "CCSD(T)": -92.5, "ωB97M-V in C-PCM": -90.1}, "energy_without_thermal_terms_by_ωB97M-V_kJ_per_mol": -128.2, "centre": "Si2", "centre's_charge": 2.02, "centre's_neighbours": [{"atoms": "Si2–H5", "group": "H₂, which leaves", "length_ang": 3.978, "bond_order": 0, "charge": 0.01}, {"atoms": "Si2–O1", "group": "OH", "length_ang": 1.624, "bond_order": 0.77, "charge": -0.92, "hydrogen_bonds_accepted": 0}, {"atoms": "Si2–O3", "group": "OH", "length_ang": 1.627, "bond_order": 0.74, "charge": -0.9, "hydrogen_bonds_accepted": 1}, {"atoms": "Si2–O4", "group": "OH", "length_ang": 1.615, "bond_order": 0.8, "charge": -0.93, "hydrogen_bonds_accepted": 0}, {"atoms": "Si2–F6", "group": "F", "length_ang": 1.608, "bond_order": 0.62, "charge": -0.59, "hydrogen_bonds_accepted": 0}]}], "barrier": {"at_25_C_kJ_per_mol": {"ωB97M-V": 72.9, "PBE0-D3(BJ)": 69.8, "r²SCAN-D4": 59.9, "LC-ωPBE-D3(BJ)": 77.5, "CCSD(T)": 77.3, "ωB97M-V in C-PCM": 75.4}, "range_over_the_methods_kJ_per_mol": 17.6, "that_range_as_percent_of_ωB97M-V's_barrier": 24, "by_ωB97M-V_it_runs": "from the separate reactants to saddle 2", "its_parts_by_ωB97M-V_kJ_per_mol": {"energy_in_a_vacuum": -27.8, "the_continuum": 33.2, "zero_point_energy": 13.8, "thermal_enthalpy": -2.1, "minus_T_times_entropy": 55.7}, "the_same_rise_by_the_structures'_B3LYP-D4_kJ_per_mol": 83.7}, "rates": [{"celsius": 25, "barrier_by_ωB97M-V_kJ_per_mol": 72.9, "log10_of_the_rate_per_second_with_1_mol_per_L_of_etchant_with_its_parts_together": {"ωB97M-V": 0.0, "PBE0-D3(BJ)": 0.6, "r²SCAN-D4": 2.3, "LC-ωPBE-D3(BJ)": -0.8, "CCSD(T)": -0.8, "ωB97M-V in C-PCM": -0.4}}, {"celsius": 80, "barrier_by_ωB97M-V_kJ_per_mol": 83.4, "log10_of_the_rate_per_second_with_1_mol_per_L_of_etchant_with_its_parts_together": {"ωB97M-V": 0.5, "PBE0-D3(BJ)": 1.0, "r²SCAN-D4": 2.4, "LC-ωPBE-D3(BJ)": -0.2, "CCSD(T)": -0.1, "ωB97M-V in C-PCM": 0.1}}], "other_minima": [{"point": "intermediate 2", "what": "an adduct", "molecules": "SiH₅O₃F + H₃O⁺ + 3 H₂O", "free_energy_at_25_C_kJ_per_mol": {"ωB97M-V": 9.4, "PBE0-D3(BJ)": 14.8, "r²SCAN-D4": 12.5, "LC-ωPBE-D3(BJ)": 15.6, "CCSD(T)": 9.1, "ωB97M-V in C-PCM": 10.0}, "energy_without_thermal_terms_by_ωB97M-V_kJ_per_mol": -66.5, "centre": "Si2", "centre's_charge": 1.7, "centre's_neighbours": [{"atoms": "Si2–H5", "group": "H, which leaves", "length_ang": 1.47, "bond_order": 0.82, "charge": -0.24}, {"atoms": "Si2–O1", "group": "OH", "length_ang": 1.661, "bond_order": 0.73, "charge": -0.92, "hydrogen_bonds_accepted": 0, "angle_from_the_leaving_atom": 123}, {"atoms": "Si2–O3", "group": "OH₂", "length_ang": 1.926, "bond_order": 0.38, "charge": -0.71, "hydrogen_bonds_accepted": 0, "angle_from_the_leaving_atom": 85}, {"atoms": "Si2–O4", "group": "OH", "length_ang": 1.689, "bond_order": 0.66, "charge": -0.86, "hydrogen_bonds_accepted": 1, "angle_from_the_leaving_atom": 118}, {"atoms": "Si2–F6", "group": "F", "length_ang": 1.698, "bond_order": 0.52, "charge": -0.65, "hydrogen_bonds_accepted": 0, "angle_from_the_leaving_atom": 94}]}], "net_reaction": {"about": "That bond's reaction with the neutral reagent, between separate molecules in the continuum with no explicit water, each at 1 mol/L but for water, which is pure. Against eight measured equilibria, ωB97M-V's net reactions are 28 kJ/mol (109%) too favourable for the four in which HF replaces a borate's OH, and 6 (47%) off on average for the rest. Against the NBS tables (Wagman et al., J. Phys. Chem. Ref. Data 11, Suppl. 2, 1982), ωB97M-V in SMD hydrates a lone HF 14 kJ/mol (43%) too weakly, and a water 4 kJ/mol (16%) too strongly, which by itself makes the side with HF too high.", "smiles": "F + O[SiH](O)O >> O[Si](O)(O)F + [H][H]", "free_energy_at_25_C_kJ_per_mol": {"ωB97M-V": -122.5, "PBE0-D3(BJ)": -114.7, "r²SCAN-D4": -131.7, "LC-ωPBE-D3(BJ)": -117.7, "CCSD(T)": -122.8, "ωB97M-V in C-PCM": -127.5}, "energy_without_thermal_terms_by_ωB97M-V_kJ_per_mol": -116.9}, "other_saddles_or_held_points": {"about": "These are the structures' own B3LYP-D4 energies, with no thermal terms, above the reactants' complex. None is on the paths above.", "list": [{"between": ["the reactants' complex", "intermediate 2"], "is_a_saddle": true, "energy_kJ_per_mol": 55.8, "changing_bonds_ang": ["Si–F 2.23", "O–H 1.50", "F–H 1.19", "O–H 1.04", "O–H 1.16", "O–H 1.02"]}, {"between": ["the products' complex", "intermediate 2"], "is_a_saddle": true, "energy_kJ_per_mol": 84.9, "changing_bonds_ang": ["Si–H 1.70", "O–H 1.49", "H–H 0.97", "O–H 1.27", "O–H 1.04"]}]}, "starts_in_the_search": 8644, "series": ["Si–H, with OH or SiH₃ on the centre, in which what changes is the number of SiH₃ groups on the centre", "Si–H, with OH or GeH₃ on the centre, in which what changes is the number of GeH₃ groups on the centre", "Si–H, with H or OH on the centre, in which what changes is the number of OH groups on the centre", "Si–H, with OH or F on the centre, in which what changes is the number of F groups on the centre", "Si(OH)₃–H with each etchant"], "structures_ang": {"the separate cluster": ["O 0.189 -1.413 -0.868", "Si 0.120 0.157 -0.403", "O 1.232 0.567 0.734", "O -1.411 0.406 0.147", "H -0.138 -2.109 -0.278", "H 0.459 0.957 -1.584", "H 1.162 0.207 1.633", "H -1.613 1.229 0.619"], "the reactants' complex": ["O 1.773 -0.995 0.101", "Si 1.795 0.506 -0.607", "O 2.025 1.715 0.452", "O 0.287 0.656 -1.255", "H 2.870 0.584 -1.603", "F -2.082 -1.100 1.284", "O 0.024 2.299 2.267", "O -1.613 1.147 0.559", "O -0.853 -1.515 -2.465", "O -0.495 -2.374 0.014", "H 2.578 -1.371 0.491", "H 1.352 1.927 1.144", "H -0.091 -0.086 -1.792", "H -1.850 0.163 0.910", "H -0.108 3.245 2.447", "H 0.100 1.877 3.139", "H -0.713 -2.189 -0.949", "H -0.962 1.020 -0.196", "H -1.086 1.616 1.279", "H -1.758 -1.392 -2.796", "H -0.374 -1.972 -3.176", "H -1.214 -1.826 0.604", "H 0.396 -1.934 0.149"], "saddle 1": ["O 1.984 1.977 2.494", "Si 1.293 1.667 0.994", "O 1.737 0.065 0.726", "O -0.343 1.795 1.300", "H 1.979 2.715 0.244", "F 0.560 1.444 -1.048", "O -0.116 -2.137 -2.355", "O -2.000 -0.258 0.612", "O -1.286 0.281 -1.922", "O 0.027 -1.805 0.248", "H 1.720 1.432 3.251", "H 2.367 -0.279 1.380", "H -0.553 2.120 2.190", "H -0.849 -1.319 0.447", "H 0.728 -2.132 -2.837", "H -0.607 -2.905 -2.690", "H -0.934 -0.591 -2.239", "H -1.519 0.530 0.971", "H -2.776 -0.414 1.173", "H -1.818 0.063 -1.114", "H -0.362 0.865 -1.489", "H 0.750 -1.098 0.404", "H 0.019 -2.016 -0.741"], "intermediate 1": ["O 1.345 -1.569 0.276", "Si 0.820 -0.986 1.786", "O 1.345 0.618 1.322", "O -0.816 -0.458 1.856", "H 1.644 -0.987 3.016", "F 0.278 -2.590 2.199", "O -1.814 -0.134 -2.011", "O 0.840 -0.357 -1.930", "O 1.524 1.868 -0.989", "O -1.781 1.155 0.271", "H 1.203 -2.522 0.168", "H 1.429 1.221 2.075", "H -1.461 -1.149 2.075", "H 1.448 1.492 -0.060", "H -2.168 0.355 -2.774", "H -0.156 -0.344 -2.036", "H -2.326 -0.959 -1.968", "H 1.112 0.620 -1.668", "H 1.039 -0.893 -1.075", "H -1.176 1.914 0.172", "H 0.840 2.553 -1.058", "H -1.341 0.462 0.983", "H -1.828 0.691 -0.629"], "saddle 2": ["O 0.896 -1.915 -1.265", "Si -0.512 -1.882 -0.366", "O -1.483 -0.522 -0.561", "O -0.696 -2.841 0.971", "H 0.449 -0.922 0.602", "F -1.405 -2.848 -1.405", "O -0.339 0.244 2.340", "O 1.904 0.642 -1.733", "O -0.254 1.739 -0.970", "O 0.061 2.752 1.434", "H 0.867 -2.456 -2.071", "H -2.253 -0.638 -1.143", "H -1.221 -3.645 0.834", "H -0.590 3.427 1.692", "H 0.252 0.046 3.087", "H -0.180 1.198 2.097", "H 0.069 -0.453 1.334", "H 1.658 -0.310 -1.639", "H 0.932 3.142 1.619", "H -0.812 0.907 -0.801", "H 0.662 1.380 -1.308", "H -0.112 2.186 -0.075", "H 2.106 0.769 -2.673"], "the products' complex": ["O 1.552 1.300 1.911", "Si 1.783 1.389 0.305", "O 1.550 -0.102 -0.301", "O 0.899 2.487 -0.483", "H -1.794 0.328 1.687", "F 3.302 1.840 0.031", "O -0.513 -0.563 -1.876", "O -1.305 -2.510 -0.484", "O -1.615 1.749 -1.334", "O 0.921 -2.220 1.161", "H 1.623 2.091 2.467", "H 1.410 -0.888 0.304", "H -0.031 2.283 -0.747", "H -1.439 0.098 1.055", "H -1.064 0.272 -1.730", "H -0.938 -1.352 -1.335", "H 0.352 -0.378 -1.393", "H -2.130 -2.357 0.003", "H -0.590 -2.509 0.197", "H -1.989 2.276 -2.060", "H -2.297 1.735 -0.641", "H 1.557 -2.954 1.167", "H 0.756 -2.018 2.097"], "intermediate 2": ["O -1.192 2.397 -1.448", "Si 0.231 2.129 -0.634", "O 0.062 0.321 -1.278", "O 0.139 1.503 0.932", "H 1.538 2.118 -1.307", "F 0.400 3.727 -0.087", "O 0.872 -2.410 1.580", "O 2.087 -1.309 -0.628", "O -2.228 -1.012 -0.614", "O -0.974 -0.684 1.682", "H -1.531 3.301 -1.368", "H 0.815 -0.295 -1.052", "H 0.198 2.168 1.636", "H 1.459 -2.405 2.352", "H -0.222 -1.406 1.692", "H 1.418 -2.083 0.823", "H -2.367 -1.908 -0.961", "H 2.327 -1.934 -1.333", "H 2.902 -0.813 -0.442", "H -0.786 -0.168 -1.117", "H -3.066 -0.541 -0.753", "H -1.562 -0.895 0.895", "H -0.522 0.200 1.430"]}, "run_times": ["search by a learned potential (OrbMol-v2) plus a model of solvation, 2 runs (15 to 23 atoms): 392 to 1,269 s each on 16 vCPUs (AMD EPYC).", "convergence of saddles, with the descents to their ends, by B3LYP-D4 in C-PCM water, in PySCF, 4 runs (23 atoms): 397 to 531 s each on 8 vCPUs (AMD EPYC, Intel Xeon).", "relaxation of the lowest candidates by B3LYP-D4 in C-PCM water, in PySCF, 5 runs (23 atoms): 87 to 448 s each on 8 vCPUs (AMD EPYC, Intel Xeon).", "vibrations by B3LYP-D4 in C-PCM water, in PySCF, 6 runs (23 atoms): 392 to 751 s each on 16 vCPUs (AMD EPYC).", "def2-TZVPD single points in PySCF, in four functionals in SMD water, and in ωB97M-V also in C-PCM and a vacuum, 13 runs (2 to 23 atoms): 5 to 680 s each on 4 vCPUs (AMD EPYC, Intel Xeon).", "search by a learned potential (OrbMol-v2) plus a model of solvation, 4 runs (2 to 8 atoms): 11 to 155 s each on 4 vCPUs (AMD EPYC).", "relaxation of the lowest candidates by B3LYP-D4 in C-PCM water, in PySCF, 5 runs (2 to 15 atoms): 12 to 165 s each on 4 vCPUs (AMD EPYC, Intel Xeon).", "vibrations by B3LYP-D4 in C-PCM water, in PySCF, 5 runs (2 to 15 atoms): 4 to 311 s each on 4 vCPUs (AMD EPYC)."]}